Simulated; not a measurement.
{"formula": "Ba3SrSi8O8N8", "space_group": "P1", "property": "large polarons", "method": {"name": "r²SCAN, by Fröhlich's model and Feynman's solution of it, from the band masses, the Born charges and the vibrations at Γ", "program": "dft", "known_error": "In our tests on six simple semiconductors and halides, the electrons' coupling lay within 20% of the value that follows from measurements in five (listed by Devreese, arXiv:cond-mat/0004497) and was half of it in CuCl (whose measured phonon we took from memory), and holes, edges of d or f bands and compounds of Pb, Bi or Po weren't tested."}, "notes": ["Masses are in electron masses, at the polar phonons' energy from each band edge, and α is the Fröhlich coupling. The model leaves out short-range forces, which can trap a carrier whatever its α.", "The remaining notes are on the crystal's structure and ground state.", "The gap in r²SCAN is typically 20 to 30% too narrow, by our tests."], "caution": "Some of these results are doubtful; see the notes after them.", "structure": {"cell": {"a": 4.805, "b": 5.502, "c": 14.326, "alpha": 88.92, "beta": 89.24, "gamma": 90.03}, "sites": [["Ba", "1a", 0, 0, 0], ["Ba", "1a", 0.0043, 0.5052, 0.4449], ["Ba", "1a", 0.5022, 0.9864, 0.4973], ["Sr", "1a", 0.4815, 0.4734, 0.9388], ["Si", "1a", 0.4417, 0.9837, 0.7758], ["Si", "1a", 0.4461, 0.4908, 0.672], ["Si", "1a", 0.4679, 0.2013, 0.1717], ["Si", "1a", 0.4668, 0.6947, 0.2652], ["Si", "1a", 0.9642, 0.9992, 0.2714], ["Si", "1a", 0.9709, 0.5023, 0.1678], ["Si", "1a", 0.9436, 0.2961, 0.7708], ["Si", "1a", 0.9473, 0.7995, 0.6767], ["O", "1a", 0.0059, 0.0434, 0.3813], ["O", "1a", -0.0123, 0.3685, 0.878], ["O", "1a", 0, 0.8746, 0.5687], ["O", "1a", 0.0348, 0.5503, 0.0585], ["O", "1a", 0.508, 0.1465, 0.0623], ["O", "1a", 0.508, 0.6224, 0.3739], ["O", "1a", 0.4889, 0.913, 0.8842], ["O", "1a", 0.5048, 0.4409, 0.563], ["N", "1a", 0.1136, 0.7202, 0.2409], ["N", "1a", 0.0909, 0.0127, 0.7499], ["N", "1a", 0.1162, 0.2221, 0.1998], ["N", "1a", 0.0933, 0.5143, 0.6971], ["N", "1a", 0.5877, 0.2713, 0.7485], ["N", "1a", 0.5914, 0.7731, 0.7002], ["N", "1a", 0.6164, 0.9776, 0.242], ["N", "1a", 0.619, 0.4806, 0.1941]], "relaxed_in": "r²SCAN", "starting_structure": "a calculated one from the Materials Project"}, "values": {"electron_frohlich_coupling": 4.51, "electron_polaron_binding_meV": 247, "electron_polaron_mass_m_e": null, "hole_frohlich_coupling": 7.5, "hole_polaron_binding_meV": null, "hole_polaron_mass_m_e": null, "mean_longitudinal_polar_phonon_meV": 52}, "ground_state": {"method": "r²SCAN", "program": "dft", "energy_above_hull_meV_per_atom": 3, "magnetic_order": "none"}, "notes_on_the_results": {"notes": ["ε∞ is 3.44 and ε₀ is 11.0, and 1/ε∞ − 1/ε₀, as a mean over directions, is 0.200. The longitudinal polar modes that screen most lie between 15 and 132 meV. One mean stands for them only roughly.", "Electrons, at Γ: the conductivity mass is 1.1, and α uses ⟨√m⟩² = 1.6. Summed over the polar modes, α is 4.51, and with a mean phonon of 51 meV the length √(ħ/2mω) is 6.8 Å. The polaron is bound by 247 meV, and its mass is 9.7. With the band's anisotropy, the coupling is taken to add to the polaron's mass as α = 6.33 would in a round band. By direction and band, the masses run from about 0.60 to 33 or more, so one mass stands for them only roughly. The polaron's mass counts as no value, since at so strong a coupling it rises steeply with any error in α, and the carrier may trap itself.", "Holes, at Γ: the conductivity mass is 3.2, and α uses ⟨√m⟩² = 4.5. Summed over the polar modes, α is 7.50, and with a mean phonon of 51 meV the length √(ħ/2mω) is 4.1 Å. The polaron is bound by 454 meV, and its mass is 460. With the band's anisotropy, the coupling is taken to add to the polaron's mass as α = 10.45 would in a round band. By direction and band, the masses run from about 1.9 to 67 or more, so one mass stands for them only roughly. The polaron's binding and mass count as no value, since so strongly coupled a carrier may well trap itself and hop, which a large polaron's model doesn't describe."]}, "run_times": {"this_property": ["r²SCAN DFPT Γ-point phonons, permittivity and Born charges with their ground state (28 atoms, 24 k-points, further k-points of its own for the field's response): 2.3 min on 16 vCPUs (Intel Xeon).", "r²SCAN single point with band energies (28 atoms, 24 k-points, bands at 189 k-points): 2.3 min on 16 vCPUs (Intel Xeon).", "Together these used 73 vCPU-minutes."]}}